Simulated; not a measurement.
{"formula": "LiCuSe", "space_group": "Pnma", "property": "band gap", "method": {"name": "HSE06, without phonons or spin–orbit coupling, but for the values that name the coupling", "program": "dft", "known_error": "In our tests on 80 compounds of Cu or Ag, HSE06 missed the measured gap by 0.35 eV on average, and was usually too narrow."}, "structure": {"cell": {"a": 6.639, "b": 3.892, "c": 7.254}, "sites": [["Li", "4c", 0.038, 0.25, 0.176], ["Cu", "4c", 0.1173, 0.25, 0.5545], ["Se", "4c", 0.2483, 0.25, 0.8767]], "relaxed_in": "r²SCAN", "starting_structure": "a calculated one from the Alexandria database"}, "values": {"band_gap_eV": 1.74, "gap_type": "direct", "valence_top_at": "Γ", "conduction_bottom_at": "Γ", "least_direct_gap_eV": 1.74, "band_gap_with_spin_orbit_eV": 1.71}, "ground_state": {"method": "r²SCAN", "program": "dft", "energy_above_hull_meV_per_atom": 29, "band_gap_eV": 1.07, "magnetic_order": "none"}, "notes_on_the_results": {"notes": ["The gap with spin–orbit coupling is HSE06's, less the 0.03 eV that the coupling takes from the gap in r²SCAN on this structure."]}, "run_times": {"this_property": ["HSE06 single point with band energies (12 atoms, 108 k-points, bands at 3 k-points): 53 s on 16 vCPUs (Intel Xeon).", "r²SCAN+SOC single point with band energies (12 atoms, 54 k-points, with a search for the band edges over many further k-points): 13 s on 16 vCPUs (Intel Xeon).", "Together these used 18 vCPU-minutes.", "Of these, the runs added for a study of the band edges with spin–orbit coupling (methods run: r²SCAN+SOC) used 3.5 vCPU-minutes.", "A calculation may also rest on runs that weren't added for it."]}}